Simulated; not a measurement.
{"formula": "IrV3O9", "space_group": "C2/c", "property": "point defect", "of": {"defect": "N on O's site", "site": ["O", "8f", 0.1026, 0.3922, 0.9095]}, "method": {"name": "HSE06 supercell at one k-point, with the atoms held where r²SCAN left them after a search in PBEsol, and corrected for its size", "program": "VASP 6.6.1, with our DFT code for the band gap and the permittivities, and pydefect 0.10.1 for the correction"}, "notes": ["Charges from +1 to −1 were calculated, in a supercell of 78 atoms whose images lie 10.1 Å apart. There, at one mean-value k-point, away from Γ, VASP relaxed ten defect structures with PBEsol, and then, with r²SCAN, the best at each charge that the defect held. A relaxation stops, often at its first step in the second functional, once it is predicted to gain under 4 meV more in the first or 8 meV in the second, and that gain is counted. One that runs out of steps may have up to 50 meV left. The size correction (after Kumagai and Oba) uses a static permittivity of 10.7 to 13.1 by axis. Of three sites it is on the one that is lowest at a charge of −1, by 0.16 and 0.16 eV in PBEsol. Its other charges were started only there, and on another site its levels may differ. Of the five sites that O has, only three were calculated.", "Only the nearest neighbours are listed, so longer bonds may be left out."], "caution": "Some of these results are doubtful; see the notes after them.", "values": {"host_band_gap_eV": 1.67, "stable_charges": null, "transition_levels": [{"charges": "+1/-1", "above_valence_band_eV": null, "below_conduction_band_eV": null}]}, "structure": {"cell": {"a": 14.072, "b": 6.981, "c": 10.053, "beta": 126}, "sites": [["Ir", "4c", 0.25, 0.25, 0], ["V", "4e", 0, 0.4746, 0.25], ["V", "8f", 0.1221, 0.1002, 0.1814], ["O", "4a", 0, 0, 0], ["O", "8f", 0.0732, 0.327, 0.1953], ["O", "8f", 0.1026, 0.3922, 0.9095], ["O", "8f", 0.1619, 0.0392, 0.8418], ["O", "8f", 0.2314, 0.1254, 0.1613]], "relaxed_in": "r²SCAN", "starting_structure": "a calculated one from the Alexandria database"}, "ground_state": {"method": "r²SCAN", "program": "our DFT code", "energy_above_hull_meV_per_atom": 4, "magnetic_order": "none"}, "notes_on_the_results": {"notes": ["VASP then ran HSE06 on two of the defect's structures and on the perfect cell, with the atoms held. Those are the states that were stable in r²SCAN or might become so, and the hybrid hasn't tested any other charge. The valence-band top is the perfect cell's highest level, moved by r²SCAN's step from its k-point to the true top, and the gap of 1.7 eV is HSE06's by our DFT code. These values leave out spin–orbit coupling, which narrows the ground state's gap by 0.07 eV.", "As the Fermi level rises through the gap, the defect's charge seems to go from +1 to −1. (+1/−1) isn't settled: at a charge of 0, the search for a trapped hole found only one that has at most a quarter of its orbital on any one atom, and whose depth this method can't give. Such a carrier can still be a small polaron that one atom shares with its neighbours. By r²SCAN or r²SCAN+rVV10, with the self-interaction taken out, most that we examined had over two thirds of their orbital on seven atoms. Whatever that state's energy, the charges +1 and −1 cross 0.46 eV above the valence-band top and 1.21 eV below the conduction-band bottom, so the acceptor level is at least that deep. The charge of +1 may not be stable at all, since the state at a charge of 0 may lie lower.", "Counting from the valence-band top, the study from r²SCAN's energies, in the same gap, has (+1/−1) unsettled at 0.68 eV. Not all of that study's levels are settled.", "At a charge of −1, it has 1 V at 1.66 Å and 1 Ir at 1.92 Å, where O had 1 V at 1.67 Å and 1 Ir at 1.97 Å. At a charge of +1, it has 1 V at 1.72 Å and 1 Ir at 1.84 Å, where O had 1 V at 1.67 Å and 1 Ir at 1.97 Å.", "At a charge of −1, HSE06 leaves a force of 1.6 eV/Å, net of any in the perfect cell, on an atom, so that state might gain up to some tenths of an eV by relaxing.", "The remaining notes are on the crystal's structure and ground state.", "In our tests on compounds of Rh, Ir, Pd, Pt or Au with oxygen or a halogen, so narrow a gap in r²SCAN was typically 45 to 65% narrower than HSE06's, which may itself be too wide."], "on_the_method": {"known_error": "Only two deep acceptors' levels were checked, which were 0.06 and 0.13 eV deeper than measured."}}, "run_times": {"this_property": ["Our DFT code, r²SCAN single point (26 atoms, 30 k-points): 15 s on 4 vCPUs (Intel Xeon).", "Our DFT code, HSE06 single point with band energies (26 atoms, 45 k-points, bands at 3 k-points): 7.9 min on 16 vCPUs (Intel Xeon).", "Our DFT code, r²SCAN single point with band energies (26 atoms, 60 k-points, bands at 4 k-points): 13 s on 16 vCPUs (Intel Xeon).", "Our DFT code, r²SCAN DFPT Γ-point phonons, permittivity and Born charges with their ground state (26 atoms, 60 k-points, further k-points of its own for the field's response): 5.2 min on 16 vCPUs (Intel Xeon).", "pydefect, finite-size charge corrections, 19 runs: 2 to 4 s each on 4 vCPUs (AMD EPYC), summing to 49 s.", "Its runs, timed or not, include those on the perfect crystal, and the semilocal search for the defect's structures."]}}